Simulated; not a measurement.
{"formula": "Ba2Pd2SbAs", "space_group": "P-6m2", "property": "relaxed structure and formation energy", "method": {"name": "r²SCAN+rVV10", "program": "dft"}, "notes": ["A learned potential took the relaxation's first steps, and DFT finished it. No distortion of lower symmetry was looked for, except any that an order of spins or orbitals brings, so the crystal may be unstable against one.", "The values with spin–orbit coupling rest on a further run, with no atom moved. All the others leave it out.", "The hull is built from a list of measured and predicted phases of these elements, in the same method. Most of those were relaxed by a learned potential and then loosely by DFT, which in a few left the potential's cell as it was.", "In our tests the cohesive energies of 22 transition metals missed by 0.4 eV per atom on average, and a compound carries its elements' errors in proportion.", "The states at the Fermi level are averaged over about 0.1 eV.", "A label such as Pd1 counts that element's sites, in the structure's order.", "Our list of phases has no other structure of this formula, so none was compared."], "structure": {"cell": {"a": 4.47, "c": 9.648}, "sites": [["Ba", "2g", 0, 0, 0.233], ["Pd", "1c", "1/3", "2/3", 0], ["Pd", "1f", "2/3", "1/3", 0.5], ["Sb", "1d", "1/3", "2/3", 0.5], ["As", "1e", "2/3", "1/3", 0]], "relaxed_in": "r²SCAN+rVV10", "before_relaxation": {"source": "a calculated one from the Open Quantum Materials Database", "space_group": "P-6m2", "cell": {"a": 4.513, "c": 9.629}, "sites": [["Ba", "2g", 0, 0, 0.2358], ["Pd", "1c", "1/3", "2/3", 0], ["Pd", "1f", "2/3", "1/3", 0.5], ["Sb", "1d", "1/3", "2/3", 0.5], ["As", "1e", "2/3", "1/3", 0]]}}, "values": {"formation_energy_eV_per_atom": -1.03, "energy_above_hull_meV_per_atom": 14, "cohesive_energy_eV_per_atom": 4.23, "band_gap_eV": 0.0, "states_at_fermi_level_per_eV_per_atom": 0.68, "unenhanced_sommerfeld_coefficient_mJ_per_K2_per_mol_of_atoms": 1.59, "density_g_per_cm3": 6.8, "volume_Å3_per_atom": 27.83, "magnetic_order": "none", "formation_energy_with_spin_orbit_eV_per_atom": -1.028, "band_gap_with_spin_orbit_eV": 0.0, "states_at_fermi_level_with_spin_orbit_per_eV_per_atom": 0.7, "dimensions_of_bonding": 3, "is_polar": false, "nearest_neighbours_Å": {"Pd–As": 2.58, "Pd–Sb": 2.58, "Ba–Pd": 3.42}, "neighbours": {"Ba": "6 Pd (3 at 3.42 and 3 at 3.65 Å), 3 As at 3.42 Å and 3 Sb at 3.65 Å", "Pd1": "3 As at 2.58 Å and 6 Ba at 3.42 Å [PdAs₃ trigonal plane]", "Pd2": "3 Sb at 2.58 Å and 6 Ba at 3.65 Å", "Sb": "3 Pd at 2.58 Å and 6 Ba at 3.65 Å", "As": "3 Pd at 2.58 Å and 6 Ba at 3.42 Å"}, "lowest_mixture_of_other_formulas": [{"formula": "BaPdAs", "space_group": "P-6m2", "share_of_atoms": 0.5, "formation_energy_eV_per_atom": -1.069, "structure_is_from": "the Materials Project"}, {"formula": "BaPdSb", "space_group": "P-6m2", "share_of_atoms": 0.5, "formation_energy_eV_per_atom": -1.019, "structure_is_by_analogy": true}], "energy_above_that_mixture_meV_per_atom": 14}, "notes_on_the_results": {"notes": ["Through its 3 As, Ba shares a face with 1 Ba, edges with 3 Pd, and corners with 12 Ba (Ba–As–Ba 82 to 136°) and 3 Pd. Through its 3 As, Pd1 shares edges with 6 Ba, and corners with 6 Ba and 6 Pd (Pd–As–Pd 120°). That count leaves out Sb.", "The formation energy is relative to bcc Ba, fcc Pd (ferromagnetic in r²SCAN+rVV10, unlike the real metal; the moments lower that metal by about 10 meV per Pd atom), rhombohedral Sb and grey As.", "No lower state came from starting with parallel or opposed spins. The first, coarse run had moments, which died in the relaxation."], "on_the_method": {"known_error": "On compounds with a large volume per atom in our tests, it missed measured formation enthalpies by 0.06 eV per atom and volumes by 1.7% on average. Its competing phases and elements may have used any of our builds. Put on one zero, their energies agreed within 0.13 meV per atom in nine of ten, but about one magnetic run in fifty ended in another state."}}, "run_times": {"relaxation_and_ground_state": ["The learned potential PET-MAD, first guess at the structure, which DFT may not use (6 atoms): 11 s on 4 vCPUs (AMD EPYC).", "r²SCAN+rVV10 single point, 7 runs (6 atoms): from 8 s (256 k-points, light settings) to 18 s (256 k-points, spin-polarised, light settings) on 4 vCPUs (AMD EPYC), summing to 1.8 min.", "r²SCAN+rVV10 single point, 3 runs (12 atoms, 128 k-points, spin-polarised, light settings): 10 to 14 s each on 16 vCPUs (AMD EPYC), summing to 38 s.", "r²SCAN+rVV10 relaxation, 2 runs (6 atoms, 324 k-points, spin-polarised, 4 steps): 14 to 16 s each on 16 vCPUs (AMD EPYC).", "r²SCAN+rVV10 single point with band energies (6 atoms, 324 k-points, bands at 128 k-points): 27 s on 4 vCPUs (AMD EPYC).", "r²SCAN+rVV10 single point with density of states (6 atoms, 147 k-points, 1,176-point k-mesh for the density of states): 18 s on 4 vCPUs (AMD EPYC).", "r²SCAN+rVV10+SOC single point with density of states (6 atoms, 147 k-points, 1,176-point k-mesh for the density of states): 22 s on 16 vCPUs (AMD EPYC).", "Together these used 35 vCPU-minutes."]}}